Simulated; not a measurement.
{"formula": "Pd7SbP2", "space_group": "I4/mmm", "property": "plasma frequency and Fermi velocity", "method": {"name": "r²SCAN", "program": "The DFT code and BoltzTraP2 26.3.1", "known_error": "In our tests on 28 metals, its plasma frequencies missed the measured ones by 13% in the median and were mostly too high, most of all in the magnets Fe and FeSn, at 1.7 and 2.6 times the measured."}, "notes": ["BoltzTraP2 interpolated the bands from 918 irreducible k-points. The sums over the Fermi surface are at 300 K, without spin–orbit coupling. The plasma frequency is Drude's, unscreened. All electrons are taken to have one mean free path λ, which isn't calculated. Correlations that make electrons heavier are left out."], "structure": {"cell": {"a": 4.006, "c": 19.51}, "sites": [["Pd", "2a", 0, 0, 0], ["Pd", "4d", 0, 0.5, 0.25], ["Pd", "8g", 0, 0.5, 0.1071], ["Sb", "2b", 0, 0, 0.5], ["P", "4e", 0, 0, 0.1739]], "relaxed_in": "r²SCAN", "starting_structure": "a calculated one from the Alexandria database"}, "values": {"plasma_frequency_eV": 4.38, "rms_fermi_velocity_1e5_m_per_s": 4.97, "resistivity_times_mean_free_path_1e-16_ohm_m2": 13.6, "lowest_plasma_frequency_eV": 2.2, "highest_plasma_frequency_eV": 5.13, "resistivity_times_mean_free_path_along_best_axis_1e-16_ohm_m2": 9.84, "resistivity_times_mean_free_path_along_worst_axis_1e-16_ohm_m2": 58.9}, "ground_state": {"method": "r²SCAN", "program": "dft", "energy_above_hull_meV_per_atom": 20, "magnetic_order": "none"}, "notes_on_the_results": {"notes": ["The plasma frequency is 5.13 eV in the ab plane and 2.20 along c, with a root mean square of 4.38. On their own k-mesh, these sums have 0.47 states per eV and atom at the Fermi level.", "The resistivity times λ is 9.84 × 10⁻¹⁶ Ω m² in the ab plane and 58.9 along c, with a harmonic mean of 13.6."]}, "run_times": {"this_property": ["r²SCAN single point with band energies (10 atoms, 288 k-points, bands at 60 k-points): 20 s on 4 vCPUs (AMD EPYC).", "r²SCAN single point with band energies, 6 runs (10 atoms, 288 k-points): from 12 s (bands at 157 k-points) to 33 s (bands at 918 k-points) on 16 vCPUs (AMD EPYC), summing to 1.9 min.", "BoltzTraP2, band interpolation and Boltzmann transport, 4 runs (10 atoms, 8 bands): from 4 s (60 irreducible k-points) to 12 s (918 irreducible k-points) on 4 vCPUs (AMD EPYC), summing to 26 s.", "Together these used 33 vCPU-minutes."]}}